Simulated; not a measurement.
{"formula": "TlPdF6", "space_group": "P-1", "property": "orbital make-up of the electronic states", "method": {"name": "r²SCAN, with Löwdin's projections of the states", "program": "our DFT code", "known_error": "In our tests on 61 crystals, our DFT code and VASP agreed within 0.05 eV on a centre and 1 point on a share nine times in ten, but another choice of orbitals often changes a share by 10 to 60% of itself, and typically moves a centre by 0.1 eV, or by 0.3 for an early metal's d and 0.7 for a metal's p."}, "notes": ["Our DFT code projects the states on free atoms' orbitals, made orthogonal by Löwdin's method, and our own script averages over energy, so counts and shares are approximate.", "A shell's centre is the mean energy of the middle 80% of its filled states, over all its element's atoms, and its marks are the means around their 10% and 90% points. Its count includes its share of the bonds, so a formally empty shell has one too.", "What a shell has below the lowest energy that is counted, as in the 2s bands of N, O and F, is left out, so its count can be short.", "Energies are from the valence-band top, and states are counted down to −12 eV, or −17 for Tl 6s. A shell may have gaps between its marks, so its centre is a mean and needn't be a level. Weight in a distant band can pull a mark far out, and the centre too.", "The shares of the highest filled and the lowest empty state are means over any states that are degenerate with them. Those within 0.3 eV can differ, since a flatter band nearby can outweigh that state.", "The rest of the states lies in shells that aren't named, such as most elements' outer s, or in no orbital, as between the atoms. Most metals' empty p shells aren't projected on, so their neighbours' counts and shares take in part of that weight.", "These states are calculated without spin–orbit coupling, which would split Tl 6p.", "The remaining notes are on the crystal's structure and ground state.", "r²SCAN can choose the wrong magnetic order, or give one to a crystal that really has none."], "caution": "The crystal's structure or ground state is in some doubt; see the notes after the results.", "structure": {"cell": {"a": 5.047, "b": 5.141, "c": 5.675, "alpha": 66, "beta": 63.91, "gamma": 62.34}, "sites": [["Tl", "1a", 0, 0, 0], ["Pd", "1h", 0.5, 0.5, 0.5], ["F", "2i", 0.1089, 0.4238, 0.7401], ["F", "2i", 0.2551, 0.9082, 0.2489], ["F", "2i", 0.4367, 0.731, 0.7336]], "relaxed_in": "r²SCAN", "starting_structure": "a calculated one from the Alexandria database"}, "values": {"filled_shells": {"Tl 6s": {"electrons_per_atom": 0.7, "centre_eV": -6.32, "lower_mark_eV": -7.2, "upper_mark_eV": -2.4}, "Tl 6p": {"electrons_per_atom": 0.5, "centre_eV": -4.47, "lower_mark_eV": -6.1, "upper_mark_eV": -2.0}, "Pd 4d": {"electrons_per_atom": 7.9, "centre_eV": -2.89, "lower_mark_eV": -5.9, "upper_mark_eV": -0.7}, "F 2p": {"electrons_per_atom": 5.6, "centre_eV": -3.62, "lower_mark_eV": -5.9, "upper_mark_eV": -1.9}}, "shares_within_0.3_eV_of_the_valence_band_top_percent": {"Pd 4d": 50, "F 2p": 43, "Tl 6s": 2, "Tl 6p": 1, "the rest": 5}, "shares_within_0.3_eV_of_the_conduction_band_bottom_percent": {"Pd 4d": 48, "F 2p": 35, "Tl 6s": 10, "the rest": 7}, "shares_of_the_highest_filled_state_percent": {"Pd 4d": 47, "F 2p": 45, "Tl 6s": 3, "the rest": 5}, "shares_of_the_lowest_empty_state_percent": {"Pd 4d": 47, "F 2p": 34, "Tl 6s": 11, "the rest": 7}}, "ground_state": {"method": "r²SCAN", "program": "our DFT code", "energy_above_hull_meV_per_atom": 44, "magnetic_order": "antiferromagnetic"}, "notes_on_the_results": {"notes": ["The remaining notes are on the crystal's structure and ground state.", "Without a U, the gap in r²SCAN of a compound with moments on an open d shell can be several times too narrow."]}, "run_times": {"this_property": ["Our DFT code, r²SCAN single point with density of states (16 atoms, 120 k-points, 770-point k-mesh for the density of states, spin-polarised): 64 s on 16 vCPUs (AMD EPYC)."]}}